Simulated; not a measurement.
{"formula": "MnPt2Zn", "space_group": "Pmmm", "property": "relaxed structure and formation energy", "method": {"name": "r²SCAN", "program": "our DFT code", "known_error": "On magnetic metals in our tests, it missed measured formation enthalpies by 0.08 eV per atom and volumes by 2% on average. Its competing phases and elements may have used any of our builds. Put on one zero, their energies agreed within 0.13 meV per atom in nine of ten, but about one magnetic run in fifty ended in another state."}, "notes": ["A learned potential took the relaxation's first steps, and DFT finished it. No distortion of lower symmetry was looked for, except any that an order of spins or orbitals brings, so the crystal may be unstable against one.", "The values with spin–orbit coupling rest on a further run, with no atom moved and the spins started along c. All the others leave it out. In our tests on six compounds, our DFT code and VASP differed by 0.01 eV per atom on average in the coupling's effect on the formation energy.", "The hull is built from a list of measured and predicted phases of these elements, in the same method. Most of those were relaxed by a learned potential and then loosely by DFT, which in a few left the potential's cell as it was.", "In our tests the cohesive energies of 22 transition metals missed by 0.4 eV per atom on average, and a compound carries its elements' errors in proportion.", "The states at the Fermi level are averaged over about 0.1 eV.", "The formation energy is relative to antiferromagnetic δ-Mn (lower in r²SCAN than its usual form), fcc Pt and hcp Zn.", "r²SCAN can give a metal moments that are too large, or that the real one lacks, and can choose the wrong order."], "structure": {"cell": {"a": 2.848, "b": 3.56, "c": 5.697}, "sites": [["Mn", "1a", 0, 0, 0], ["Pt", "2t", 0.5, 0.5, 0.2512], ["Zn", "1c", 0, 0, 0.5]], "relaxed_in": "r²SCAN", "before_relaxation": {"source": "a calculated one from the Alexandria database", "space_group": "Pmmm", "cell": {"a": 2.899, "b": 3.556, "c": 5.741}, "sites": [["Mn", "1a", 0, 0, 0], ["Pt", "2t", 0.5, 0.5, 0.2516], ["Zn", "1c", 0, 0, 0.5]]}}, "values": {"formation_energy_eV_per_atom": -0.698, "energy_above_hull_meV_per_atom": 0, "cohesive_energy_eV_per_atom": 4.71, "band_gap_eV": 0.0, "states_at_fermi_level_per_eV_per_atom": 0.24, "unenhanced_sommerfeld_coefficient_mJ_per_K2_per_mol_of_atoms": 0.57, "density_g_per_cm3": 14.67, "volume_Å3_per_atom": 14.44, "magnetic_order": "antiferromagnetic", "kind_of_order_is_decided_in_this_method": true, "net_moment_μB_per_formula_unit": 0.0, "formation_energy_with_spin_orbit_eV_per_atom": -0.67, "band_gap_with_spin_orbit_eV": 0.0, "states_at_fermi_level_with_spin_orbit_per_eV_per_atom": 0.25, "dimensions_of_bonding": 3, "is_polar": false, "nearest_neighbours_Å": {"Pt–Zn": 2.68, "Mn–Pt": 2.69}, "neighbours": {"Mn": "8 Pt at 2.69 Å, 2 Mn at 2.85 Å and 2 Zn at 2.85 Å [cuboctahedron]", "Pt": "4 Zn at 2.68 Å, 4 Mn at 2.69 Å and 4 Pt (1 at 2.84, 2 at 2.85 and 1 at 2.86 Å) [cuboctahedron]", "Zn": "8 Pt at 2.68 Å, 2 Zn at 2.85 Å and 2 Mn at 2.85 Å [cuboctahedron]"}, "lowest_mixture_of_other_formulas": [{"formula": "MnPt", "space_group": "P4/mmm", "share_of_atoms": 0.5, "formation_energy_eV_per_atom": -0.76, "structure_is_from": "the Materials Project"}, {"formula": "PtZn", "space_group": "P4/mmm", "share_of_atoms": 0.5, "formation_energy_eV_per_atom": -0.632, "structure_is_from": "the Materials Project"}], "energy_above_that_mixture_meV_per_atom": -2}, "notes_on_the_results": {"notes": ["Another structure of this formula, one from the Materials Project in space group I4/mmm, lies 1 meV per atom below the crystal, which counts as a tie, and has nearly the same volume.", "Its electrons could fill whole bands, but these overlap the next by at least 1.60 eV."]}, "run_times": {"relaxation_and_ground_state": ["The learned potential PET-OMat, first guess at the structure, which DFT may not use (4 atoms): 8 s on 4 vCPUs (AMD EPYC).", "Our DFT code, r²SCAN single point, 14 runs (spin-polarised): from 7 s (4 atoms, 144 k-points) to 34 s (8 atoms, 396 k-points, light settings) on 4 vCPUs (Intel Xeon), summing to 5.5 min.", "Our DFT code, r²SCAN single point, 2 runs (spin-polarised): 17 s (16 atoms, 192 k-points, light settings) and 19 s (8 atoms, 720 k-points) on 16 vCPUs (Intel Xeon).", "Our DFT code, r²SCAN relaxation, 3 runs (spin-polarised): from 10 s (4 atoms, 640 k-points, 5 steps) to 20 s (4 atoms, 3,584 k-points, 4 steps) on 16 vCPUs (Intel Xeon), summing to 45 s.", "Our DFT code, r²SCAN single point with band energies (8 atoms, 720 k-points, bands at 307 k-points, spin-polarised): 22 s on 16 vCPUs (Intel Xeon).", "Our DFT code, r²SCAN single point with density of states (8 atoms, 200 k-points, 1,600-point k-mesh for the density of states, spin-polarised): 13 s on 16 vCPUs (Intel Xeon).", "Our DFT code, r²SCAN+SOC single point with density of states (8 atoms, 200 k-points, 1,600-point k-mesh for the density of states): 80 s on 16 vCPUs (Intel Xeon).", "Together these used 75 vCPU-minutes."]}}